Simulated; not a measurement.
{"formula": "La6GeAs2S3", "space_group": "C2/m", "property": "optical response and colour of a metal", "method": {"name": "r²SCAN+rVV10", "program": "dft", "known_error": "In our tests on 21 metals, its reflectance near 633 nm missed the measured one by 4 percentage points in the median, but by 19 to 28 in copper, TiN and AuAl₂, and in an earlier test by 38 in VN."}, "notes": ["The spectrum is that of independent particles, without local fields or spin–orbit coupling. The free electrons' damping isn't calculated, but taken as 0.1 eV. The transitions between bands are smeared by 0.1 eV, and their lifetimes, which would smooth peaks and dips, are left out.", "A reflectance is a flat surface's at normal incidence, and the colour is that of its mirror reflection in daylight. They and ε are means over polarisations. The film is free-standing and has that mean ε, and the sunlight is AM1.5G. The sphere is far smaller than the wavelength, and a value for a range is a mean over photon energy.", "r²SCAN+rVV10 misplaces the f levels of La, so the transitions from or to them are unreliable.", "The lowest plasmon is taken as the first energy at which ε₁ rises through zero with an ε₂ under 2, or under 5 if that zero is sharp. The strongest peak of energy loss can lie far higher. Over 8 eV ε₁ often grazes zero, so the plasmon can be many eV wide, and another zero could have counted. Its energy hasn't been tested against measurement."], "values": {"unscreened_plasma_energy_of_free_electrons_eV": 3.57, "polarisation_of_plasmon_and_onset": "none, as they are those of the mean ε", "lowest_plasmon_eV": 11.5, "interband_onset_eV": null, "reflectance_percent": {"450 nm": 29, "550 nm": 26, "633 nm": 24, "650 nm": 23}, "permittivity_at_633_nm": {"ε1": 5.2, "ε2": 4.6}, "interband_ε2": {"0.5 eV": 2.7, "0.75 eV": 2.0, "1 eV": 2.2, "1.25 eV": 4.4, "1.5 eV": 5.2, "2 eV": 4.4, "3 eV": 7.1, "5 eV": 7.0}, "colour_CIELAB": {"L*": 58, "a*": -1, "b*": -5, "C*": 6}, "sunlight_absorbed_by_an_opaque_piece_percent": 66, "daylight_through_a_10_nm_film_percent": 58, "width_of_hyperbolic_range_eV": 0.0, "absorption_of_a_small_sphere_in_water_um2_per_um3": {"400 to 700 nm": 12, "700 to 1350 nm": 14}, "mean_interband_ε2_from_800_to_2500_nm": 3.2}, "structure": {"cell": {"a": 18.593, "b": 4.29, "c": 8.523, "beta": 102.63}, "sites": [["La", "4i", 0.166, 0, 0.0817], ["La", "4i", 0.1662, 0, 0.584], ["La", "4i", 0.4996, 0, 0.2491], ["Ge", "2a", 0, 0, 0], ["As", "4i", 0.3324, 0, 0.6649], ["S", "2c", 0, 0, 0.5], ["S", "4i", 0.3326, 0, 0.1677]], "relaxed_in": "r²SCAN+rVV10", "starting_structure": "a calculated one from the Alexandria database"}, "ground_state": {"method": "r²SCAN+rVV10", "program": "dft", "energy_above_hull_meV_per_atom": 12, "magnetic_order": "none"}, "notes_on_the_results": {"notes": ["The mean ε₁ first rises through zero at 1.08 eV, but with an ε₂ of 3.7 that is too damped to count as a plasmon. With such a loss a zero counts only if its width is under a fifth of its energy, and this one's width is 0.30 eV, which depends on the assumed damping. The lowest zero that is sharp, or has little loss, is the plasmon at 11.50 eV.", "Up to 8 eV, the mean ε₂ of the transitions between bands has local peaks of 7.1 at 3.0 eV and 8.1 at 6.1 eV. It is already over 1 at 0.3 eV, the lowest energy that is looked at, so no onset is given. A clear window, in which it stays under 1 just above the plasmon, is looked for only where the plasmon lies under 5 eV.", "Between 0.5 and 5 eV, a small sphere of it in water absorbs with its most prominent peak at 0.97 eV, where its cross-section for each volume is 30 μm² per μm³ and ε is −3.6 + 2.6i for the polarisation that absorbs most. By 5 eV that cross-section has risen further, to 40. The sphere's plasmon needs ε₁ near −3.5 and a small ε₂.", "From 6.72 eV to 7.23 eV, ε₁ is negative for one polarisation and positive for another, and that is the widest of several such stretches. But to count as hyperbolic it has to be larger in size than ε₂ in both, and no such range is 0.05 eV wide. Within that stretch it comes nearest at 7.11 eV, where ε is −0.77 + 7.9i along b and 0.68 + 7.7i at 37° from a."]}, "run_times": {"this_property": ["r²SCAN+rVV10 single point with independent-particle optics (12 atoms, 200 k-points, 100-point k-mesh for the optics, 228 bands, k·p interpolation between the k-points): 3.0 min on 16 vCPUs (AMD EPYC)."]}}